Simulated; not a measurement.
{"formula": "Fe4Al13", "space_group": "C2/m", "property": "sound speeds, the Debye temperature, and rough estimates of the thermal conductivity", "method": {"name": "Christoffel's equation for sound, starting from the crystal as relaxed in revPBE+D3", "program": "dft", "run_in": "revPBE+D3", "by_quantity": ["Debye temperature, longitudinal speed of sound, transverse speed of sound: revPBE+D3, from the elastic constants"], "in_general": "The elastic constants, from strained cells in the ground state's own method, give the speeds and the Debye temperature. Cahill's model gives the conductivity of a glass, and Slack's formula a rough one for the crystal, with no scattering calculated and the anharmonicity guessed from Poisson's ratio. In our test on 51 measured crystals, with r²SCAN's elastic constants, Slack's was typically off by a factor of 2.6, either way. The ground state's own program gives the stresses. Our own scripts fit the elastic constants to them, and apply the published formulas."}, "caution": "Some of these results are doubtful; see the notes after them.", "structure": {"cell": {"a": 15.215, "b": 7.884, "c": 12.218, "beta": 107.69}, "sites": [["Fe", "4i", 0.0978, 0, 0.5157], ["Fe", "4i", 0.0984, 0, 0.8755], ["Fe", "4i", 0.4098, 0, 0.5127], ["Fe", "4i", 0.4154, 0, 0.1175], ["Fe", "8j", 0.1809, 0.2959, 0.2224], ["Al", "2a", 0, 0, 0], ["Al", "4h", 0, 0.2497, 0.5], ["Al", "4i", 0.0197, 0, 0.6702], ["Al", "4i", 0.1767, 0, 0.2189], ["Al", "4i", 0.1928, 0, 0.727], ["Al", "4i", 0.26, 0, 0.5428], ["Al", "4i", 0.2635, 0, 0.9624], ["Al", "4i", 0.4146, 0, 0.7126], ["Al", "4i", 0.4265, 0, 0.9201], ["Al", "4i", 0.434, 0, 0.3265], ["Al", "8j", 0.0085, 0.2324, 0.1702], ["Al", "8j", 0.1325, 0.2109, 0.3905], ["Al", "8j", 0.1372, 0.2176, 0.022], ["Al", "8j", 0.1785, 0.2822, 0.8345], ["Al", "8j", 0.1857, 0.2844, 0.6108]], "relaxed_in": "revPBE+D3", "starting_structure": "a calculated one from the Materials Project"}, "values": {"longitudinal_sound_speed_of_a_polycrystal_in_km/s": 7.9, "shear_sound_speed_of_a_polycrystal_in_km/s": 4.65, "Debye_mean_of_the_sound_speeds_in_km/s": 5.15, "highest_sound_speed_in_any_direction_in_km/s": 8.41, "lowest_sound_speed_in_any_direction_in_km/s": 4.24, "acoustic_impedance_of_a_polycrystal_in_MRayl": 32.3, "Debye_temperature_from_the_elastic_constants_in_K": 640, "least_lattice_thermal_conductivity_at_300_K_by_Cahill's_model_in_W/(m_K)": 1.3, "lattice_thermal_conductivity_at_300_K_by_Slack's_formula_in_W/(m_K)": null}, "notes_on_the_results": {"notes": ["Sound, from the elastic constants by the DFT code's revPBE+D3: in a polycrystal 7.90 km/s lengthwise and 4.65 in shear, from a bulk modulus of 137 GPa, a shear modulus of 88.8 GPa and a density of 4.10 g/cm³. Its acoustic impedance is 32.3 MRayl.", "The three waves' speeds in km/s are 8.09, 4.74 and 4.63 along a; 7.78, 4.63 and 4.24 along b; 8.39, 4.76 and 4.29 along c. Over all directions they range from 4.24 to 8.41.", "Debye temperature: 640 K, from a mean speed of 5.15 km/s, which is over the single crystal's directions and weights the slowest waves most.", "Cahill's model gives 1.30 W/(m K) at 300 K for the conductivity that its lattice would have as a glass, which is roughly the least that it could have.", "In revPBE+D3 it is a metal, whose electrons carry and scatter heat, so Slack's estimate is left out.", "A strain moves atoms by up to 0.06 Å, so a constant may depend on the strain's size."]}, "run_times": {"this_calculation": ["revPBE+D3 relaxation in a fixed cell for the elastic constants, 9 runs (51 atoms, 245 k-points): from 2.8 min to 21 min (both of those: 5 steps) on 16 vCPUs, summing to 60 min.", "revPBE+D3 single point for the elastic constants (51 atoms, 245 k-points): 55 s on 16 vCPUs (AMD EPYC).", "Together these used 16 vCPU-hours."]}}